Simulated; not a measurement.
{"formula": "Sr2VWO6", "space_group": "C2/m", "property": "orbital make-up of the electronic states", "method": {"name": "r²SCAN+U (U = 1 eV on V and 3 eV on W), with Löwdin's projections of the states", "program": "our DFT code", "known_error": "In our tests on eleven compounds of Cr to Ni, VASP's U, which acts on other orbitals than our DFT code's, gave the d states 1 to 9 points more of the valence edge, in one made the lowest empty state another band's, and moved the d states' centre up by up to 0.4 eV and the anion's p down by up to 0.6 in the five where those were compared, while another choice of orbitals often changes a share by 10 to 60% of itself."}, "notes": ["Our DFT code projects the states on free atoms' orbitals, made orthogonal by Löwdin's method, and our own script averages over energy, so counts and shares are approximate.", "A shell's centre is the mean energy of the middle 80% of its filled states, over all its element's atoms, and its marks are the means around their 10% and 90% points. Its count includes its share of the bonds, so a formally empty shell has one too.", "What a shell has below the lowest energy that is counted, as in the 2s bands of N, O and F, is left out, so its count can be short.", "Energies are from the valence-band top, and states are counted down to −12 eV. A shell may have gaps between its marks, so its centre is a mean and needn't be a level. Weight in a distant band can pull a mark far out, and the centre too.", "The U lowers the filled states of the shell that it acts on and raises the empty ones, so these figures depend on its size.", "The shares of the highest filled and the lowest empty state are means over any states that are degenerate with them. Those within 0.3 eV can differ, since a flatter band nearby can outweigh that state.", "The rest of the states lies in shells that aren't named, such as most elements' outer s, or in no orbital, as between the atoms. Most metals' empty p shells aren't projected on, so their neighbours' counts and shares take in part of that weight.", "The empty d shell of Sr is projected on for the shares, and not for the counts.", "The d shell of Sr is wide enough to take in part of the neighbours' states, so its weight in the filled states can be too high.", "These states are calculated without spin–orbit coupling, which would split W 5d.", "The remaining notes are on the crystal's structure and ground state.", "The crystal's structure is within 0.1 Å of space group I4/m.", "The gap in r²SCAN+U may be too narrow, but a U on Mo or W can also open a gap in a crystal that is really a metal.", "The magnetic orders were compared without spin–orbit coupling, which is strong on W, and can change which is lowest.", "r²SCAN+U can choose the wrong magnetic order, or give one to a crystal that really has none.", "With a U, an order of the d orbitals can distort a crystal far more than it really does."], "caution": "The crystal's structure or ground state is in some doubt; see the notes after the results.", "structure": {"cell": {"a": 7.858, "b": 7.977, "c": 5.552, "beta": 134.95}, "sites": [["Sr", "4g", 0, 0.2488, 0], ["V", "2c", 0, 0, 0.5], ["W", "2d", 0, 0.5, 0.5], ["O", "4h", 0, 0.2497, 0.5], ["O", "4i", 0.2186, 0, 0.998], ["O", "4i", 0.2885, 0, 0.5591]], "relaxed_in": "r²SCAN+U (U = 1 eV on V and 3 eV on W)", "starting_structure": "a calculated one from the Alexandria database"}, "values": {"filled_shells": {"V 3d": {"electrons_per_atom": 3.2, "centre_eV": -2.76, "lower_mark_eV": -6.5, "upper_mark_eV": -0.4}, "W 5d": {"electrons_per_atom": 3.3, "centre_eV": -5.64, "lower_mark_eV": -7.2, "upper_mark_eV": -0.4}, "O 2p": {"electrons_per_atom": 5.1, "centre_eV": -4.65, "lower_mark_eV": -6.9, "upper_mark_eV": -2.9}}, "shares_within_0.3_eV_of_the_valence_band_top_percent": {"W 5d": 36, "O 2p": 33, "V 3d": 26, "Sr 4d": 3, "the rest": 2}, "shares_within_0.3_eV_of_the_conduction_band_bottom_percent": {"V 3d": 73, "O 2p": 16, "W 5d": 8, "Sr 4d": 2, "the rest": 2}, "shares_of_the_highest_filled_state_percent": {"W 5d": 54, "O 2p": 38, "Sr 4d": 4, "the rest": 4}, "shares_of_the_lowest_empty_state_percent": {"V 3d": 76, "O 2p": 13, "W 5d": 8, "Sr 4d": 2, "the rest": 1}}, "ground_state": {"method": "r²SCAN+U", "program": "our DFT code", "energy_above_hull_meV_per_atom": 0, "magnetic_order": "antiferromagnetic"}, "notes_on_the_results": {"notes": ["The remaining notes are on the crystal's structure and ground state.", "The crystal's relaxation began in space group P2_1/c with 20 atoms in the primitive cell, and ended within 0.03 Å of the higher symmetry of space group C2/m.", "The lowest calculated mixture of competing phases rests on the fitted energy of W, with which that metal's compounds are usually off by 0.1 eV for each of its atoms, and seldom by over 0.3. Alloys and other metal-rich compounds of W are left out in r²SCAN+U, and one of them might lower the mixture.", "The electrons with a U may settle in several states, and this is the lowest that a search found in this cell."]}, "run_times": {"this_property": ["Our DFT code, r²SCAN+U single point with density of states, 2 runs (40 atoms, 4×4×4 k-mesh, 7×7×7 k-mesh for the density of states, spin-polarised): 3.9 to 4.3 min each on 16 vCPUs (AMD EPYC).", "Of these, the runs added for the analysis of the shells (methods run: r²SCAN+U) used 63 vCPU-minutes.", "Of these, the runs added for the analysis of the band edges (methods run: r²SCAN+U) used 69 vCPU-minutes.", "A calculation may also rest on runs that weren't added for it."]}}